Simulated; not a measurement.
{"formula": "Sr8Ca3", "space_group": "C2/m", "property": "electric field gradients and quadrupole couplings", "method": {"name": "r²SCAN", "program": "dft", "known_error": "In our tests on 74 crystals, none a known magnet or with a U, 83 quadrupole couplings lay typically 10% from the measured ones, but small ones can be far off, and in four salts with nearly degenerate d orbitals Fe's Mössbauer splittings were mostly 1.6 to 3 times too large."}, "notes": ["The gradients are those of the magnetic state, whose order, uneven filling of the orbitals or slight distortion can give a site a gradient or an asymmetry that the structure's symmetry forbids."], "caution": "Some of these results are doubtful; see the notes after them.", "values": {"sites": null}, "structure": {"cell": {"a": 13.349, "b": 5.924, "c": 15.234, "beta": 105.23}, "sites": [["Sr", "4i", 0.1814, 0, 0.2735], ["Sr", "4i", 0.2732, 0, 0.9089], ["Sr", "4i", 0.366, 0, 0.5448], ["Sr", "4i", 0.4539, 0, 0.1828], ["Ca", "2a", 0, 0, 0], ["Ca", "4i", 0.0907, 0, 0.6333]], "relaxed_in": "r²SCAN", "starting_structure": "a calculated one from the Alexandria database"}, "ground_state": {"method": "r²SCAN", "program": "dft", "energy_above_hull_meV_per_atom": 24, "magnetic_order": "ferromagnetic", "kind_of_order_is_decided_in_this_method": false}, "notes_on_the_results": {"notes": ["The gradients are for atoms at rest. Vzz is the tensor's principal value of largest size, in 10²¹ V/m², and η its asymmetry. C_Q is the size of eQVzz/h, for ⁴³Ca, which has spin 7/2 and Q = −40.8 mb (Stone, IAEA, INDC(NDS)-0833, 2021). A site's number counts its element's sites in the structure's order. None is given as a value, since a gradient at Ca didn't settle.", "The gradient at Ca1 didn't settle, since its Vzz of about −0.20 changes by 0.08 on a coarser mesh of k-points.", "The gradient at Ca2 didn't settle, since its Vzz of about −0.19 changes by 0.09 on a coarser mesh of k-points.", "Vzz at other sites: Sr1 −0.39, Sr2 −0.19, Sr3 −0.38 (with η = 0.83, so of unsure sign), Sr4 +1.01. Vzz at Sr1 and Sr2 is unsure, since it changes much with the k-points.", "At another element's site that isn't called unsure, a coarser mesh of k-points may change the gradient by up to a quarter, or by 0.04 × 10²¹ V/m² where it is small.", "The remaining notes are on the crystal's structure and ground state.", "The magnetic order is undecided, since the lowest states are too close to rank with confidence. DFT often gives a metal weak moments that the real one lacks, so this one's may not be real."]}, "run_times": {"this_property": ["r²SCAN single point with electric field gradients, 2 runs (11 atoms, spin-polarised): 1.8 min (180 k-points) and 5.2 min (405 k-points) on 16 vCPUs (AMD EPYC)."]}}